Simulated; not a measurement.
{"formula": "BaAg2F4", "space_group": "I4_1/a", "property": "electric field gradients and quadrupole couplings", "method": {"name": "r²SCAN", "program": "dft", "known_error": "In our tests on 74 crystals, 83 quadrupole couplings of various elements lay typically 10% from the measured ones, and within 25% four times in five, though small ones can be far off."}, "notes": ["The gradients are for atoms at rest. Vzz is the tensor's principal value of largest size. A coupling is the size of eQVzz/h, for the isotope's tabulated quadrupole moment Q (Stone, IAEA, INDC(NDS)-0833, 2021).", "The remaining notes are on the crystal's structure and ground state.", "r²SCAN puts Cu's and Ag's filled d levels too high, so such a compound's gap is typically 1 to 2 eV too narrow, and can close."], "values": {"sites": {"Ag": {"Vzz_1e21_V_per_m2": 17.6, "asymmetry": 0.48}, "Ba": {"Vzz_1e21_V_per_m2": -4.98, "asymmetry": 0.0, "Vzz_axis": "along c", "isotope": "137Ba", "quadrupole_coupling_size_MHz": 28.4, "highest_NQR_line_MHz": 14.2}, "F": {"Vzz_1e21_V_per_m2": 5.09, "asymmetry": 0.35}}}, "structure": {"origin_choice": 2, "cell": {"a": 6.485, "c": 11.709}, "sites": [["Ag", "8c", 0, 0, 0], ["Ba", "4b", 0, 0.25, 0.625], ["F", "16f", 0.1575, 0.0581, 0.8067]], "relaxed_in": "r²SCAN", "starting_structure": "a calculated one from the Alexandria database"}, "ground_state": {"method": "r²SCAN", "program": "dft", "energy_above_hull_meV_per_atom": 46, "magnetic_order": "none"}, "run_times": {"this_property": ["r²SCAN single point with electric field gradients (14 atoms, 144 k-points): 17 s on 4 vCPUs (AMD EPYC)."]}}